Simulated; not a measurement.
{"formula": "MgGa2SnAs4", "space_group": "I-42m", "property": "dielectric response", "method": {"name": "r²SCAN perturbation theory for the field, and r²SCAN+rVV10 finite displacements for the vibrations, at 0 K", "program": "dft", "known_error": "In our tests against measurements, in r²SCAN, electronic permittivities of main-group and closed-shell compounds were typically 4% too high (65 crystals), and static ones under 20 were 4% off (85, mostly measured at room temperature)."}, "notes": ["In our tests on crystals that have gaps under 1.5 eV and no Pb or Bi, the electronic permittivity was up to 40% off.", "The indices and the reflectance, at normal incidence, hold well below the gap and above the vibrations, and the polarisability is by Clausius and Mossotti's relation. A single permittivity is a mean over directions, and the single index and the reflectance follow from the mean electronic permittivity. The principal indices are listed lowest first, and the birefringence is their spread.", "Tensors have x along a and y in the plane of a and b, and a Born tensor is that of the atom at its site's listed position, with a row for each direction of the field.", "The listed frequencies are harmonic, at Γ and transverse, with each degenerate set given once. Stability away from Γ wasn't calculated.", "The static permittivity is for a cell that keeps its shape, so it leaves out any part from a piezoelectric strain.", "The values leave out spin–orbit coupling.", "The remaining notes are on the crystal's structure and ground state.", "With spin–orbit coupling a gap in r²SCAN+rVV10 is usually too narrow, so it needn't be nearer the real one than the gap without."], "caution": "Some of these results are doubtful; see the notes after them.", "structure": {"cell": {"a": 5.819, "c": 11.735}, "sites": [["Mg", "2a", 0, 0, 0], ["Ga", "4d", 0, 0.5, 0.25], ["Sn", "2b", 0, 0, 0.5], ["As", "8i", 0.2471, 0.2471, 0.1333]], "relaxed_in": "r²SCAN+rVV10", "starting_structure": "a calculated one from the Alexandria database"}, "values": {"static_permittivity": 13.3, "electronic_permittivity": 11.0, "ionic_permittivity": 2.28, "refractive_index": 3.32, "principal_refractive_indices": [3.304, 3.304, 3.35], "birefringence": 0.046, "reflectance_below_the_gap": 0.288, "electronic_polarisability_Å3_per_formula_unit": 36.5, "static_permittivity_tensor": [[13.2, 0, 0], [0, 13.2, 0], [0, 0, 13.4]], "electronic_permittivity_tensor": [[10.9, 0, 0], [0, 10.9, 0], [0, 0, 11.2]], "born_charges_e": [{"site": "Mg", "mean": 1.76, "tensor": [[1.72, 0, 0], [0, 1.72, 0], [0, 0, 1.84]]}, {"site": "Ga", "mean": 2.33, "tensor": [[2.51, -0.59, 0], [0.59, 2.51, 0], [0, 0, 1.96]]}, {"site": "Sn", "mean": 2.33, "tensor": [[2.07, 0, 0], [0, 2.07, 0], [0, 0, 2.86]]}, {"site": "As", "mean": -2.18, "tensor": [[-2.2, 0.32, -0.07], [0.32, -2.2, -0.07], [-0.22, -0.22, -2.15]]}], "infrared_active_frequencies_cm-1": [70, 99, 103, 201, 220, 232, 241, 247, 304, 330], "permittivity_that_each_adds": [0.0, 0.12, 0.04, 0.01, 0.0, 0.04, 1.03, 0.43, 0.41, 0.18], "other_optical_frequencies_cm-1": [90, 185, 187, 206, 240], "highest_polar_longitudinal_frequency_cm-1": 339}, "ground_state": {"method": "r²SCAN+rVV10", "program": "dft", "energy_above_hull_meV_per_atom": 24, "magnetic_order": "none"}, "notes_on_the_results": {"notes": ["The least direct gap is only 0.82 eV in r²SCAN, whose gaps are usually too narrow, so the electronic permittivity and the figures that follow from it may be too large. In our tests r²SCAN's ε∞ was 7% above measurement in GaAs, but 29% in Cu₂O, whose band edge has d states.", "Of the 2.28 that the ions add to the mean permittivity, 1.03 comes from the vibration at 241 cm⁻¹ (kinetic energy 50% As and 47% Ga), 0.43 from that at 247 cm⁻¹ (48% As and 45% Ga) and 0.41 from that at 304 cm⁻¹ (74% Mg and 25% As). The lowest vibration that adds 0.1 or more is at 99 cm⁻¹ (49% As, 35% Sn and 16% Mg), and adds 0.12. The polar vibrations' mean frequency, weighted by what each adds and taken over inverse squares, is 216 cm⁻¹.", "The lowest optical vibration's kinetic energy is 45% As, 28% Ga and 23% Sn, and the highest one's 76% Mg and 24% As.", "The remaining notes are on the crystal's structure and ground state.", "At its size, the gap in r²SCAN+rVV10 is typically 20 to 40% too narrow, by our tests, and can be under half the real one."]}, "run_times": {"this_property": ["r²SCAN+rVV10 finite-difference Γ-point phonons with their ground state (8 atoms, 147 k-points): 42 s on 16 vCPUs (AMD EPYC).", "r²SCAN DFPT permittivity and Born charges with their ground state (8 atoms, 147 k-points, 147-point k-mesh for the density and further k-points of its own for the field's response): 46 s on 16 vCPUs (AMD EPYC).", "Together these used 23 vCPU-minutes."]}}